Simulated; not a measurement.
{"material": "amorphous SiO₂/largely crystalline HfO₂ with an oxide layer of 75% Rb and 25% Y", "family": "dipole layers between amorphous silica and largely crystalline hafnia", "design": {"dopant": "Rb", "codopant": "Y", "share": 25}, "added_cations_1e14_per_cm2": {"Rb": 5.44, "Y": 1.81}, "method": "Learned potentials made this structure. NEP89 quenched the two films, and PET-MAD relaxed them, and then, with every mass set to 25 u, melted the middle of the stack at 5000 K, held it at 3200 K for 4.5 ps, cooled it to 1400 K in 9 ps and then to 100 K, and relaxed it. r²SCAN at 500 eV (PAW, Γ point, dipole correction) then relaxed it for up to 12 steps, towards 0.12 eV/Å. Atoms tagged 0 stayed where the potentials put them, and those tagged 2 moved as one body. The undoped stacks' and crystalline oxides' values were calculated beforehand in the DFT code, with the same PAW files. A threshold shift is the vacuum step of a blank, which is the same stack with a layer of HfO₂, less this stack's.", "check_against_measurements": "This method missed its check: for six elements, differences between mean shifts were 0.32 V off, where 0.25 was allowed and predicting no change gives 0.44. That supports a large change's direction, and not its size. The other quantities are unchecked. No measured shift was compared for Rb. Measured with Y alone, in other stacks: −0.14 V for 0.1 nm of its oxide, and −0.22 V for 0.7 nm (Zheng et al., IEEE Transactions on Electron Devices, 2022).", "limits": "There is no silicon channel, gate metal or fixed charge, and the layer was put at the interface by hand. The potentials have no explicit long-range electrostatics. PET-MAD's energies favour large dipoles more than r²SCAN's do, so it probably exaggerates differences between layers. The slab's free faces can set its gap. The melt's height is fixed by an assumed volume for each oxide, which the added thickness mostly repeats.", "note": "This is one small glass. Its step scatters from glass to glass by 0.6 to 1.2 V, depending on the layer, so only the mean of many is a prediction. A state's shares are as the DFT code divides it among the atoms, and another division would give other shares.", "zero_of_the_shifts": "The blank only adds HfO₂ to HfO₂, which should shift nothing, yet its vacuum step lies 0.26 ± 0.05 V from that of the stack with no layer, for an unknown cause. So the zero of these shifts is unsure by about that much, and those from the blank were mostly more negative than the measured ones.", "threshold_shift_of_all_cells_V": {"mean": -1.668, "standard_error": 0.107, "cells": 122, "mean_from_the_stack_with_no_layer": -1.406}, "r2SCAN": {"vacuum_step_hafnia_less_silica_eV": 1.092, "slab_gap_eV": 3.154, "highest_filled_state_shares": {"Si": 0.0, "O": 0.95, "Hf": 0.05, "Rb": 0.0, "Y": 0.0}, "lowest_empty_state_shares": {"Si": 0.26, "O": 0.69, "Hf": 0.01, "Rb": 0.04, "Y": 0.0}, "threshold_shift_V": -2.618, "largest_force_left_eV_per_angstrom": 0.069, "dopants": {"Rb": {"effective_coordination_number": 6.04, "oxygen_bond_angstrom": 2.981, "share_of_its_oxygens_on_Si": 0.54, "share_of_its_oxygens_on_Hf": 0.59}, "Y": {"effective_coordination_number": 5.94, "oxygen_bond_angstrom": 2.305, "share_of_its_oxygens_on_Si": 0.38, "share_of_its_oxygens_on_Hf": 0.77}}, "Si_O_Si_bridges": 43, "oxygens_on_one_Si": 10, "O_O_bonds": 0}, "structure_from_the_learned_potentials": {"cell_angstrom": [10.5, 10.5, 30.0], "elements": "Si Si O O Si O Si O Si Si O O O O O O Si O O Si O O Si O O O O O Si O O O O Si O O Si Si O O Si O Si Si O O Si Si O O O O O O Si O O O O O O O Si O O Si O Si Si O O Si O O O Hf Hf O Hf Hf O Hf Hf O O O O O O Hf O O O O O O O O O Hf Hf O O O Hf Hf O O O Hf O O O O Hf O Hf O O Hf Hf O Hf Hf Hf Hf O O O O O Hf O Hf O O O O O Hf O O O Hf Rb Y O O O Rb O Rb Rb Y O O Rb Rb", "tags": "10101111000111100010000110110000000110011110001110101001110001100001000111221222111212212211122122212112111212222121112212112121112222112121112211111111111111", "positions_angstrom": [[1.15, 4.153, 13.84], [3.743, 7.962, 6.503], [0.344, 2.83, 13.234], [6.683, 7.696, 8.398], [0.492, 8.29, 16.901], [1.185, 7.665, 9.875], [5.993, 9.615, 12.441], [2.687, 5.602, 9.537], [7.82, 4.75, 7.556], [2.595, 2.684, 7.832], [5.491, 1.182, 6.669], [0.925, 1.368, 18.049], [5.689, 8.035, 12.849], [4.743, 0.032, 13.066], [5.908, 9.842, 10.801], [7.615, 5.301, 9.074], [2.109, 6.927, 8.812], [10.08, 1.79, 8.668], [6.275, 6.585, 10.85], [6.416, 6.373, 9.282], [4.412, 10.348, 8.631], [3.906, 3.559, 8.151], [4.159, 0.345, 7.095], [7.381, 10.097, 12.995], [7.712, 9.626, 17.043], [9.396, 4.462, 7.392], [4.522, 2.76, 12.949], [4.187, 1.268, 10.828], [6.806, 7.455, 6.786], [1.114, 6.364, 7.68], [6.284, 1.548, 9.166], [2.072, 2.208, 9.268], [2.573, 7.153, 5.65], [4.028, 4.717, 9.272], [5.128, 5.672, 8.619], [0.399, 1.503, 11.089], [0.045, 8.808, 9.663], [6.64, 1.864, 7.6], [7.368, 5.939, 6.53], [2.395, 1.238, 12.867], [0.788, 1.399, 12.641], [1.502, 3.774, 15.35], [0.126, 9.06, 12.618], [9.496, 8.738, 6.858], [3.752, 9.564, 6.203], [1.523, 3.654, 7.159], [3.963, 1.292, 12.427], [0.798, 1.238, 9.575], [4.315, 4.165, 10.769], [0.493, 5.216, 5.463], [5.024, 5.439, 12.916], [6.892, 3.44, 7.323], [0.114, 5.372, 13.6], [9.544, 8.254, 8.419], [1.056, 6.641, 6.088], [9.85, 8.989, 11.106], [0.896, 10.152, 9.264], [10.403, 0.173, 13.254], [3.296, 7.754, 8.067], [2.926, 1.389, 6.942], [8.011, 1.134, 7.203], [1.643, 8.752, 12.571], [4.056, 4.233, 12.379], [10.473, 7.84, 5.906], [5.292, 7.533, 6.17], [9.605, 1.288, 7.174], [10.063, 10.273, 6.793], [5.242, 0.484, 9.867], [0.107, 3.94, 6.455], [7.954, 8.522, 6.316], [10.096, 2.412, 6.066], [6.216, 6.528, 12.477], [9.008, 3.982, 18.677], [6.224, 9.716, 20.835], [1.98, 4.221, 22.72], [8.699, 0.72, 24.102], [4.667, 0.88, 20.21], [4.698, 7.725, 22.527], [3.452, 0.722, 24.112], [6.113, 2.471, 23.001], [7.616, 0.982, 18.706], [9.45, 0.402, 17.815], [10.213, 4.423, 20.259], [9.95, 4.224, 22.516], [0.631, 2.692, 20.783], [9.949, 0.723, 22.52], [4.748, 2.475, 24.478], [7.484, 6.774, 18.087], [4.698, 0.726, 22.524], [0.866, 5.972, 23.002], [4.972, 9.68, 16.721], [7.604, 7.694, 15.239], [6.346, 1.981, 20.854], [9.947, 7.723, 22.517], [1.979, 7.724, 22.722], [9.782, 0.67, 19.798], [9.997, 2.474, 24.476], [7.557, 9.473, 24.526], [7.556, 5.968, 24.531], [9.089, 6.46, 14.52], [6.113, 9.472, 23.004], [10.319, 9.654, 16.377], [4.98, 1.585, 18.346], [2.306, 2.472, 24.537], [6.425, 7.897, 16.824], [7.928, 0.479, 20.637], [5.524, 8.166, 18.868], [2.307, 9.472, 24.536], [3.237, 10.041, 19.297], [3.451, 7.722, 24.114], [7.228, 0.722, 22.71], [4.698, 4.229, 22.526], [1.978, 0.722, 22.724], [4.633, 7.115, 16.69], [0.866, 2.472, 23.005], [3.074, 1.93, 20.455], [6.291, 0.666, 17.159], [0.843, 6.056, 20.907], [9.998, 9.468, 24.476], [8.702, 7.718, 24.103], [9.351, 5.957, 17.836], [7.555, 2.469, 24.525], [1.405, 0.889, 19.977], [6.99, 7.576, 20.1], [0.865, 9.471, 23.005], [3.814, 8.641, 17.929], [7.229, 4.222, 22.711], [10.397, 6.999, 16.136], [8.952, 5.0, 16.052], [8.954, 6.266, 20.024], [7.225, 7.72, 22.718], [3.451, 4.222, 24.113], [9.997, 5.969, 24.473], [8.701, 4.219, 24.101], [8.57, 8.937, 20.428], [0.655, 5.008, 18.454], [4.748, 5.973, 24.488], [0.963, 9.47, 20.845], [2.305, 5.972, 24.533], [10.307, 7.839, 20.461], [10.414, 7.926, 18.401], [6.146, 6.07, 20.902], [4.75, 9.474, 24.482], [6.111, 5.97, 23.009], [3.36, 4.963, 20.276], [8.419, 9.999, 14.854], [2.081, 8.441, 16.907], [6.757, 1.115, 15.379], [2.515, 4.46, 12.884], [2.649, 0.824, 15.826], [9.669, 8.262, 13.668], [7.527, 3.137, 13.933], [6.378, 4.002, 18.998], [0.1, 3.298, 16.986], [9.26, 1.685, 16.392], [7.612, 5.996, 13.085], [3.009, 7.249, 14.331], [10.136, 5.13, 10.717]]}, "structure_after_r2SCAN": {"cell_angstrom": [10.5, 10.5, 30.0], "elements": "Si Si O O Si O Si O Si Si O O O O O O Si O O Si O O Si O O O O O Si O O O O Si O O Si Si O O Si O Si Si O O Si Si O O O O O O Si O O O O O O O Si O O Si O Si Si O O Si O O O Hf Hf O Hf Hf O Hf Hf O O O O O O Hf O O O O O O O O O Hf Hf O O O Hf Hf O O O Hf O O O O Hf O Hf O O Hf Hf O Hf Hf Hf Hf O O O O O Hf O Hf O O O O O Hf O O O Hf Rb Y O O O Rb O Rb Rb Y O O Rb Rb", "tags": "10101111000111100010000110110000000110011110001110101001110001100001000111221222111212212211122122212112111212222121112212112121112222112121112211111111111111", "positions_angstrom": [[1.227, 4.332, 13.832], [3.743, 7.962, 6.503], [0.444, 2.972, 13.249], [6.683, 7.696, 8.398], [0.63, 8.79, 16.79], [1.184, 7.686, 9.858], [6.02, 9.653, 12.419], [2.682, 5.596, 9.516], [7.82, 4.75, 7.556], [2.595, 2.684, 7.832], [5.491, 1.182, 6.669], [1.117, 1.818, 17.966], [5.69, 8.08, 12.827], [4.788, 0.084, 13.048], [5.897, 9.843, 10.776], [7.615, 5.301, 9.074], [2.109, 6.927, 8.812], [10.08, 1.79, 8.668], [6.321, 6.608, 10.845], [6.416, 6.373, 9.282], [4.412, 10.348, 8.631], [3.906, 3.559, 8.151], [4.159, 0.345, 7.095], [7.433, 10.106, 12.908], [7.858, 9.945, 16.934], [9.396, 4.462, 7.392], [4.562, 2.82, 12.948], [4.21, 1.317, 10.82], [6.806, 7.455, 6.786], [1.114, 6.364, 7.68], [6.284, 1.548, 9.166], [2.072, 2.208, 9.268], [2.573, 7.153, 5.65], [4.028, 4.717, 9.272], [5.128, 5.672, 8.619], [0.429, 1.617, 11.092], [0.058, 8.843, 9.653], [6.64, 1.864, 7.6], [7.368, 5.939, 6.53], [2.445, 1.332, 12.861], [0.851, 1.532, 12.646], [1.604, 4.049, 15.349], [0.179, 9.23, 12.548], [9.496, 8.738, 6.858], [3.752, 9.564, 6.203], [1.523, 3.654, 7.159], [4.01, 1.353, 12.428], [0.795, 1.264, 9.595], [4.35, 4.204, 10.767], [0.493, 5.216, 5.463], [5.115, 5.482, 12.916], [6.892, 3.44, 7.323], [0.167, 5.528, 13.572], [9.544, 8.254, 8.419], [1.056, 6.641, 6.088], [9.843, 9.072, 11.069], [0.913, 10.183, 9.256], [10.425, 0.318, 13.202], [3.296, 7.754, 8.067], [2.926, 1.389, 6.942], [8.011, 1.134, 7.203], [1.696, 8.965, 12.41], [4.121, 4.298, 12.387], [10.473, 7.84, 5.906], [5.292, 7.533, 6.17], [9.605, 1.288, 7.174], [10.063, 10.273, 6.793], [5.235, 0.494, 9.872], [0.107, 3.94, 6.455], [7.954, 8.522, 6.316], [10.096, 2.412, 6.066], [6.278, 6.594, 12.481], [9.174, 4.539, 18.749], [6.406, 10.281, 20.783], [2.167, 4.84, 22.643], [8.886, 1.338, 24.024], [4.885, 1.406, 20.077], [4.885, 8.344, 22.449], [3.64, 1.341, 24.034], [6.301, 3.09, 22.924], [7.728, 1.276, 18.616], [9.596, 0.838, 17.762], [10.399, 5.022, 20.272], [10.137, 4.843, 22.438], [0.865, 3.296, 20.702], [10.136, 1.342, 22.442], [4.936, 3.094, 24.4], [7.602, 7.199, 18.077], [4.886, 1.344, 22.446], [1.053, 6.591, 22.924], [5.072, 10.058, 16.566], [7.694, 7.94, 15.193], [6.531, 2.554, 20.713], [10.134, 8.342, 22.439], [2.166, 8.343, 22.644], [9.932, 1.33, 19.703], [10.184, 3.093, 24.398], [7.744, 10.092, 24.448], [7.743, 6.586, 24.453], [9.186, 6.705, 14.544], [6.3, 10.091, 22.926], [10.449, 10.139, 16.223], [5.184, 2.024, 18.152], [2.493, 3.091, 24.46], [6.52, 8.242, 16.802], [8.111, 1.058, 20.572], [5.756, 8.83, 18.764], [2.494, 10.091, 24.459], [3.427, 10.542, 19.21], [3.638, 8.341, 24.036], [7.415, 1.34, 22.633], [4.886, 4.848, 22.449], [2.166, 1.341, 22.646], [4.726, 7.445, 16.817], [1.053, 3.09, 22.928], [3.3, 2.48, 20.276], [6.461, 0.987, 17.017], [1.052, 6.666, 20.823], [10.185, 10.087, 24.399], [8.889, 8.337, 24.025], [9.52, 6.489, 17.843], [7.742, 3.088, 24.447], [1.583, 1.463, 19.917], [7.166, 8.177, 20.052], [1.052, 10.09, 22.927], [3.947, 9.112, 17.887], [7.416, 4.841, 22.634], [10.514, 7.465, 16.073], [9.124, 5.391, 16.108], [9.154, 6.879, 19.986], [7.412, 8.339, 22.64], [3.638, 4.84, 24.035], [10.184, 6.588, 24.396], [8.889, 4.838, 24.023], [8.773, 9.538, 20.329], [0.807, 5.583, 18.39], [4.935, 6.592, 24.41], [1.137, 10.08, 20.755], [2.492, 6.591, 24.455], [10.496, 8.441, 20.397], [10.546, 8.515, 18.306], [6.312, 6.671, 20.812], [4.937, 10.093, 24.405], [6.298, 6.588, 22.932], [3.526, 5.405, 20.185], [8.501, 10.147, 14.761], [2.224, 8.919, 16.805], [6.962, 1.322, 15.204], [2.586, 4.586, 12.861], [3.006, 1.515, 15.961], [9.782, 8.419, 13.609], [7.957, 3.411, 14.122], [6.512, 4.55, 18.841], [0.244, 3.764, 17.095], [9.313, 2.244, 16.512], [7.7, 6.148, 13.086], [3.077, 7.544, 14.344], [10.007, 5.333, 10.849]]}, "run_times": ["melt and quench of 2 cells with the learned potential PET-MAD, 64 runs (158 atoms): 3,027 to 5,849 s each on 4 vCPUs (AMD EPYC).", "r²SCAN relaxation, 123 runs (158 atoms): 144 to 1,060 s each on 16 vCPUs (AMD EPYC, Intel Xeon).", "HSE06 single point, 4 runs (158 atoms): 428 to 952 s each on 16 vCPUs (AMD EPYC, Intel Xeon)."]}